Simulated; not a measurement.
{"formula": "NaNdS2", "space_group": "R-3m", "property": "refractive index and optical absorption", "method": {"name": "r²SCAN by independent particles, moved to HSE06's gap, without excitons, local fields, phonons or spin–orbit coupling", "program": "our DFT code"}, "notes": ["The 4f electrons of Nd are held in the core, so every transition from or to them is missing, and the real crystal can absorb light below these onsets.", "The onsets share the error of HSE06's gap. In our tests on six semiconductors with 4f electrons in the core, HSE06's gap was narrower than the measured one, mostly an edge of absorption, by 0.35 eV on average and by up to 0.6.", "Coordinates of k are in the reciprocal axes of the conventional cell.", "The remaining notes are on the crystal's structure and ground state.", "Nd is calculated as trivalent, with its 4f electrons held in the core, so their moment and levels are left out. Its PAW file is pslibrary's, regenerated with an added f projector that was set by agreement with VASP.", "The gap in r²SCAN is usually too narrow, but the 4f levels that are left out, above all Pr's and Tb's, can really lie inside a wide gap, and make the real one narrower still."], "caution": "The crystal's structure or ground state is in some doubt; see the notes after the results.", "structure": {"cell": {"a": 4.123, "c": 19.941}, "sites": [["Na", "3a", 0, 0, 0], ["Nd", "3b", 0, 0, 0.5], ["S", "6c", 0, 0, 0.2452]], "relaxed_in": "r²SCAN", "starting_structure": "a calculated one from the Materials Project"}, "values": {"refractive_index_at_long_wavelengths": 2.23, "electronic_permittivity": 4.99, "refractive_index_at_589_nm": 2.35, "refractive_index_at_589_nm_by_polarisation": {"across c": 2.4, "along c": 2.25}, "birefringence_at_long_wavelengths": 0.121, "birefringence_at_589_nm": 0.148, "abbe_number": 14, "onset_of_direct_absorption_at_1_per_μm_eV": 3.72, "onset_above_band_gap_eV": 0.66, "onset_of_direct_absorption_at_10_per_μm_eV": 3.78, "direct_absorption_at_589_nm_per_μm": 0, "efficiency_of_an_ideal_solar_cell_0.5_μm_thick_by_direct_absorption_percent": 0.4}, "ground_state": {"method": "r²SCAN", "program": "our DFT code", "energy_above_hull_meV_per_atom": 0, "magnetic_order_without_4f_moments": "none"}, "notes_on_the_results": {"notes": ["Every transition is moved up by 0.59 eV, which makes the least direct gap 3.72 eV, as in HSE06. The band gap in HSE06 is 3.07 eV, and without phonons nothing is absorbed between the two.", "The transition across r²SCAN's least direct gap, at the zone-boundary point k = (0, 0.5, 1), is allowed: its Kane energy 2|p|²/m is 1.73 eV, as a mean over polarisations (0.89 across c and 3.4 along c). Another strong transition lies only 0.04 eV higher, and isn't counted.", "Up to 11 eV, the mean ε₂, smoothed, has peaks of 7.8 at 4.4 eV and 10 at 7.0 eV.", "Sunlight (AM1.5G) offers 1.5 mA/cm² above the band gap of 3.07 eV, of which a film 500 nm thick on a mirror, with no reflection at its front, absorbs 0.2 by direct transitions. With only the radiative loss of a perfect absorber with that gap, a film's efficiency would be 0.4%. With so indirect a gap a real film also absorbs with a phonon's help, as silicon does, and could be far more efficient.", "The remaining notes are on the crystal's structure and ground state.", "Only estimates put some other structures of this formula higher, so one may still be lower. They rest partly on a stored DFT result in VASP's r²SCAN, shifted by a fit to the scale of our DFT code's r²SCAN, and partly on a structure that a learned potential relaxed, and DFT didn't."], "on_the_method": {"known_error": "We have no test with 4f electrons held in the core, and in our tests on 54 other crystals with direct gaps over 1.2 eV, it missed the refractive index measured below the gap by 3% on average."}}, "run_times": {"this_property": ["Our DFT code, HSE06 single point with band energies (4 atoms, 108 k-points, bands at 3 k-points): 22 s on 16 vCPUs (AMD EPYC).", "Our DFT code, r²SCAN single point with independent-particle optics, 2 runs (4 atoms, 196 k-points): 3 s (1 k-point for the optics, 14 empty bands) and 30 s (24 empty bands) on 4 vCPUs (AMD EPYC).", "Together these used 8.1 vCPU-minutes."]}}